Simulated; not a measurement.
{"formula": "Fe3Al", "space_group": "Fm-3m", "property": "thermal expansion", "method": {"name": "harmonic phonons by finite displacements in r²SCAN", "program": "Our DFT code for the forces and phonopy 4.13 for the interpolation, with our own scripts for the force constants and sums", "known_error": "In our tests of r²SCAN, 11 of 136 crystals with a measured structure had an imaginary mode, and in 7 crystals whose lowest mode was at 20i to 73i cm⁻¹, VASP's lay within 9 cm⁻¹ of it."}, "notes": ["The electrons are smeared by 0.15 eV, which weakens any anomaly that comes from the Fermi surface.", "The k-points can move a metal's low modes far: in our tests a denser mesh raised one by half in one metal, and made a large imaginary one real in another.", "Wavevectors q are in the reciprocal axes of the conventional cell.", "The remaining notes are on the crystal's structure and ground state.", "A real form can lie above another if it is made at high pressure or temperature. DFT can also misrank two forms, as r²SCAN puts rutile above anatase, and hcp Co above bcc.", "r²SCAN puts the magnetic metals Cr, Fe and Co too low in energy beside many of their compounds, so one that has been made can seem unstable, most of all where that element is among its competing phases.", "r²SCAN can give a metal moments that are too large, or that the real one lacks, and can choose the wrong order."], "caution": "The crystal's structure or ground state is in some doubt; see the notes after the results.", "values": {"mean_linear_expansion_at_300_K_1e-6_per_K": null}, "structure": {"cell": {"a": 5.785}, "sites": [["Fe", "4a", 0, 0, 0], ["Fe", "8c", 0.25, 0.25, 0.25], ["Al", "4b", 0.5, 0.5, 0.5]], "relaxed_in": "r²SCAN", "starting_structure": "a calculated one from the Materials Project"}, "ground_state": {"method": "r²SCAN", "program": "our DFT code", "energy_above_hull_meV_per_atom": 41, "magnetic_order": "ferromagnetic"}, "notes_on_the_results": {"notes": ["No expansion was calculated, since the quasi-harmonic approximation needs every phonon to be real.", "There are imaginary modes at 1 of the 6 wavevectors that were calculated. The lowest calculated mode is 51i cm⁻¹ at q = (1/2, 1/2, 0). It has 82% of its kinetic energy on Fe and 18% on Al, and moves the atoms mostly across the wavevector. Al moves furthest. So in r²SCAN the crystal would distort at 0 K, but that functional can invent such a mode in a magnetic metal. In our test it gave a stable ferromagnet (hcp Co) a mode of about 250i cm⁻¹ in two codes, where PBEsol has a real one at 266 cm⁻¹.", "The remaining notes are on the crystal's structure and ground state.", "Another structure of this formula, one from the Materials Project in space group Pm-3m, lies 34 meV per atom below the crystal."]}, "run_times": {"this_property": ["Our DFT code, r²SCAN single point (4 atoms, 3,456 k-points, spin-polarised): 18 s on 4 vCPUs (AMD EPYC).", "Our DFT code, r²SCAN single point, 11 runs (spin-polarised): from 80 s (4 atoms, 3,456 k-points) to 9.4 min (16 atoms, 864 k-points) on 16 vCPUs, summing to 61 min.", "phonopy, phonon spectrum and thermal properties from given force constants (4 atoms): 2 s on 4 vCPUs (AMD EPYC).", "phonopy, phonon density of states from given force constants (4 atoms): 1 s on 4 vCPUs (AMD EPYC).", "Together these used 16 vCPU-hours."]}}